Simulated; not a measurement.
{"formula": "K4Si23", "space_group": "Pm-3n", "property": "relaxed structure and ground state", "method": {"name": "optB88-vdW", "program": "VASP 6.6.1", "in_general": "The crystal is relaxed with density functional theory in VASP, a plane-wave PAW code, using optB88-vdW, a nonlocal van der Waals functional, with spin. DFT starts from a learned potential's guess (PET-MAD or PET-OMat) where that lies near the starting structure, and from the starting structure too where the guess goes far. A few collinear magnetic orders are tried wherever a moment survives, and the relaxation keeps the starting symmetry unless such an order lowers it. All this is at 0 K, for perfectly ordered crystals, without zero-point energy, spin–orbit coupling or a Hubbard U. VASP gives the energies, forces and stresses, and our own optimiser moves the atoms and the cell, with the stress corrected for the finite cutoff."}, "values": {"volume_Å3_per_atom": 20.48, "density_g_per_cm3": 2.41, "formation_energy_eV_per_atom": -0.031, "band_gap_eV": 0.0, "magnetic_order": "none"}, "structure": {"cell": {"a": 10.342}, "sites": [["K", "2a", 0, 0, 0], ["K", "6c", 0.25, 0, 0.5], ["Si", "6d", 0.25, 0.5, 0], ["Si", "16i", 0.1849, 0.1849, 0.1849], ["Si", "24k", 0, 0.1184, 0.3068]], "relaxed_in": "optB88-vdW", "starting_structure": "a calculated one from the Materials Project", "before_relaxation": {"space_group": "Pm-3n", "cell": {"a": 10.285}, "sites": [["K", "2a", 0, 0, 0], ["K", "6c", 0.25, 0, 0.5], ["Si", "6d", 0.25, 0.5, 0], ["Si", "16i", 0.185, 0.185, 0.185], ["Si", "24k", 0, 0.1184, 0.3066]]}}, "notes_on_the_results": {"notes": ["Relaxed K₄Si₂₃: space group Pm-3n, 54 atoms in the primitive cell, 20.48 Å³ per atom, 2.41 g/cm³", "Neighbours: K1 has 20 Si (8 at 3.31 and 12 at 3.40 Å). K2 has 24 Si at 3.49 to 3.99 Å. Si1 has 4 Si at 2.42 Å and 4 K at 3.66 Å. Si2 has 4 Si (1 at 2.33 and 3 at 2.39 Å) and 4 K (1 at 3.31 and 3 at 3.84 Å) [12 more Si at 3.82 to 3.88 Å]. Si3 has 4 Si (2 at 2.39, 1 at 2.42 and 1 at 2.45 Å) and 4 K (1 at 3.40, 2 at 3.49 and 1 at 3.99 Å) [10 more Si at 3.84 to 3.92 Å].", "Formation energy: −0.031 eV per atom, from bcc K (space group Im-3m) and Si (space group Fd-3m).", "Magnetism: no moments survive from a start with parallel spins.", "Band gap (optB88-vdW): none, so it is a metal. Its Fermi level lies about 0.6 eV above a gap of about 1.2 eV, with 8 electrons between them for every 54 atoms. The density of states at the Fermi level, averaged over about 0.1 eV, is 0.36 per eV per atom."]}, "run_times": {"this_calculation": ["The learned potential PET-MAD, first guess at the structure, which DFT may not use (54 atoms): 16 s on 4 vCPUs (Intel Xeon).", "VASP, optB88-vdW single point, 2 runs (54 atoms): 87 s (4 k-points, spin-polarised, light settings) and 4.8 min (54 k-points) on 32 vCPUs.", "The learned potential PET-OMat, finite-difference Hessian to precondition DFT's relaxation (54 atoms): 12 s on 4 vCPUs (Intel Xeon).", "VASP, optB88-vdW relaxation (54 atoms, 3×3×3 k-mesh, 3 steps): 5.9 min on 32 vCPUs (Intel Xeon).", "VASP, optB88-vdW single point with band energies (54 atoms, 54 k-points, bands at 26 k-points): 12 min on 32 vCPUs (AMD EPYC).", "Together these used 13 vCPU-hours."]}}